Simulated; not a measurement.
{"formula": "AgAuBr2Cl2", "space_group": "C2/c", "property": "refractive index and optical absorption", "method": {"name": "r²SCAN+rVV10 by independent particles, moved to HSE06's gap, without excitons, local fields, phonons or spin–orbit coupling", "program": "dft", "known_error": "In our tests on 54 crystals with direct gaps over 1.2 eV, it missed the refractive index measured below the gap by 3% on average, while Abbe numbers were about a quarter too high, and absorption near the edge was often only half the measured."}, "notes": ["The onsets share the error of HSE06's gap. In our one test on a compound with trivalent Cu, Ag or Au, the mixed-valent AgO, HSE06's gap was a few tenths of an eV narrower than the measured one, though it often overstates other metals' gaps between d levels.", "Coordinates of k are in the reciprocal axes of the conventional cell.", "The remaining notes are on the crystal's structure and ground state.", "r²SCAN+rVV10 puts Cu's and Ag's filled d levels too high, so such a compound's gap is typically 1 to 2 eV too narrow, and can close."], "caution": "Some of these results are doubtful; see the notes after them.", "structure": {"cell": {"a": 12.76, "b": 4.107, "c": 13.23, "beta": 116.72}, "sites": [["Ag", "4e", 0, 0.5271, 0.25], ["Au", "4a", 0, 0, 0], ["Br", "8f", 0.1441, 0.3355, 0.1542], ["Cl", "8f", 0.117, 0.0177, 0.9081]], "relaxed_in": "r²SCAN+rVV10", "starting_structure": "a calculated one, made by putting other elements into a structure from the Materials Project or the Crystallography Open Database and relaxing it with the learned potential PET-OMat"}, "values": {"refractive_index_at_long_wavelengths": 2.43, "electronic_permittivity": 5.89, "refractive_index_at_589_nm": 3.11, "refractive_index_at_589_nm_by_polarisation": {"along b": 2.74, "along c": 3.2, "perpendicular to the bc plane": 3.37}, "birefringence_at_long_wavelengths": 0.331, "birefringence_at_589_nm": 0.627, "abbe_number": null, "onset_of_direct_absorption_at_1_per_μm_eV": 1.96, "onset_above_band_gap_eV": 0.34, "onset_of_direct_absorption_at_10_per_μm_eV": 2.19, "direct_absorption_at_589_nm_per_μm": 7.3, "efficiency_of_an_ideal_solar_cell_0.5_μm_thick_by_direct_absorption_percent": 19.6}, "ground_state": {"method": "r²SCAN+rVV10", "program": "dft", "energy_above_hull_meV_per_atom": 0, "magnetic_order": "none"}, "notes_on_the_results": {"notes": ["Every transition is moved up by 0.91 eV, which makes the least direct gap 1.78 eV, as in HSE06. The band gap in HSE06 is 1.62 eV, and without phonons nothing is absorbed between the two.", "The transition across r²SCAN+rVV10's least direct gap, at the zone-boundary point k = (1, 0, 0), is forbidden or nearly so: its Kane energy 2|p|²/m is under 0.01 eV. No transition at that point up to 3.0 eV higher has a mean Kane energy of 1 eV.", "Some polarisation reaches 1 per μm at 1.94 eV, and at 2.02 eV all of them do, a spread of 0.08 eV. The first polarisation lies along c and the last along b, 90° apart.", "Up to 9 eV, the mean ε₂, smoothed by 0.1 eV, has peaks of 9.2 at 3.0 eV, 2.5 at 4.4 eV, 3.7 at 5.8 eV and 4.7 at 8.4 eV.", "Light of 589 nm lies above the direct gap, so the index there is the real part of a complex one, which we haven't tested and which can change fast with the wavelength. The mean index doesn't rise from 656 nm to 486, where it is 2.88 and 2.87, so it has no Abbe number.", "Sunlight (AM1.5G) offers 24.8 mA/cm² above the band gap of 1.62 eV, of which a film 500 nm thick on a mirror, with no reflection at its front, absorbs 16.2 by direct transitions. With only the radiative loss of a perfect absorber with that gap, a film's efficiency would be 19.6%. That is as uncertain as the absorption near the edge.", "The shift exceeds the gap that it corrects, so the strength of the absorption near the edge is uncertain. Local fields would lower the index and the absorption most for light polarised perpendicular to its layers. In our tests on four layered semiconductors, that index less the one within the layers was 0.2 to 0.6 too high, so a large birefringence may be half the real one, and a small one many times too small or of the wrong sign. If p, d or f levels of Au form a band edge, spin–orbit coupling mixes them, which can brighten a weak or forbidden transition, though not one that parity forbids, and can shrink the spread between polarisations.", "In hindsight, the test on AgO probably shows no error of HSE06's."]}, "run_times": {"this_property": ["HSE06 single point with band energies (12 atoms, 54 k-points, bands at 7 k-points): 39 s on 16 vCPUs (Intel Xeon).", "r²SCAN+rVV10 single point with independent-particle optics (12 atoms, 135 k-points, 123 bands, k·p interpolation between the k-points): 44 s on 16 vCPUs (Intel Xeon).", "r²SCAN+rVV10 single point with independent-particle optics (12 atoms, 135 k-points, 1 k-point for the optics, 19 empty bands): 24 s on 16 vCPUs (Intel Xeon).", "Together these used 29 vCPU-minutes."]}}